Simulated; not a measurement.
{"formula": "Cs3CeBi2Se6", "space_group": "C2/m", "property": "relaxed structure and formation energy", "method": {"name": "r²SCAN+rVV10", "program": "dft", "known_error": "On compounds with a large volume per atom in our tests, it missed measured formation enthalpies by 0.06 eV per atom and volumes by 1.7% on average. Its competing phases and elements may have used any of our builds. Put on one zero, their energies agreed within 0.13 meV per atom in nine of ten, but about one magnetic run in fifty ended in another state."}, "notes": ["A learned potential took the relaxation's first steps, and DFT finished it. No distortion of lower symmetry was looked for, except any that an order of spins or orbitals brings, so the crystal may be unstable against one.", "The values with spin–orbit coupling rest on a further run, with no atom moved and the spins started along c. All the others leave it out. In our tests on four compounds of Pb, formation energies lay 0.12 eV per atom below measured enthalpies on average without the coupling, and 0.03 below with it.", "The hull is built from a list of measured and predicted phases of these elements, in the same method. Most of those were relaxed by a learned potential and then loosely by DFT, which in a few left the potential's cell as it was.", "Without spin–orbit coupling, which lowers free atoms of Tl, Pb, Bi and Po, the cohesive energy is too high.", "A label such as Cs1 counts that element's sites, in the structure's order.", "The formation energy is relative to bcc Cs, fcc Ce, rhombohedral Bi and trigonal Se.", "Our list of phases has no other structure of this formula, so none was compared.", "r²SCAN leaves the 4f electron of trivalent Ce at the Fermi level, which can make an insulator a metal. A partly filled 4f shell has several states in r²SCAN, and a calculation can end in one that is up to 0.1 eV per atom above the lowest.", "Its two gaps alone don't show whether spin–orbit coupling has inverted the bands.", "With spin–orbit coupling a gap in r²SCAN+rVV10 is usually too narrow, unless the bands are inverted, so it needn't be nearer the real one than the gap without.", "r²SCAN+rVV10 can choose the wrong magnetic order, or give one to a crystal that really has none.", "The moment on Ce is the spin alone, without the orbital moment, which opposes the spin and is usually larger."], "caution": "Some of these results are doubtful; see the notes after them.", "values": {"formation_energy_eV_per_atom": -1.292, "energy_above_hull_meV_per_atom": 0, "cohesive_energy_eV_per_atom": 3.62, "band_gap_eV": 0.91, "gap_is_direct": true, "least_direct_gap_eV": 0.91, "density_g_per_cm3": 5.82, "volume_Å3_per_atom": 34.03, "magnetic_order": "ferromagnetic", "kind_of_order_is_decided_in_this_method": false, "net_moment_μB_per_formula_unit": 1.0, "formation_energy_with_spin_orbit_eV_per_atom": -1.245, "band_gap_with_spin_orbit_eV": 0.35, "dimensions_of_bonding": 3, "is_polar": false, "nearest_neighbours_Å": {"Bi–Se": 2.97, "Ce–Se": 2.99, "Cs–Se": 3.56}, "neighbours": {"Cs1": "6 Se (2 at 3.57 and 4 at 3.59 Å)", "Cs2": "6 Se (2 at 3.56 and 4 at 3.59 Å)", "Ce": "6 Se (2 at 2.99 and 4 at 3.00 Å) [CeSe₆ octahedron, angles 86 to 94°]", "Bi": "6 Se at 2.97 Å [BiSe₆ octahedron, angles 86 to 94°]", "Se1": "2 Bi at 2.97 Å, 1 Ce at 2.99 Å and 3 Cs (1 at 3.57 and 2 at 3.59 Å)", "Se2": "2 Bi at 2.97 Å, 1 Ce at 3.00 Å and 3 Cs (1 at 3.56 and 2 at 3.59 Å)"}, "lowest_mixture_of_other_formulas": [{"formula": "CsBiSe2", "space_group": "R-3m", "share_of_atoms": 0.667, "formation_energy_eV_per_atom": -0.924, "structure_is_by_analogy": true}, {"formula": "CsCeSe2", "space_group": "R-3m", "share_of_atoms": 0.333, "formation_energy_eV_per_atom": -2.023, "structure_is_by_analogy": true}], "energy_above_that_mixture_meV_per_atom": -1}, "structure": {"cell": {"a": 7.523, "b": 13.037, "c": 8.696, "beta": 106.74}, "sites": [["Cs", "2a", 0, 0, 0], ["Cs", "4g", 0, 0.3334, 0], ["Ce", "2d", 0, 0.5, 0.5], ["Bi", "4h", 0, 0.1668, 0.5], ["Se", "4i", 0.2283, 0, 0.6926], ["Se", "8j", 0.2325, 0.3318, 0.6934]], "relaxed_in": "r²SCAN+rVV10", "before_relaxation": {"source": "a calculated one from the Alexandria database", "space_group": "C2/m", "cell": {"a": 7.652, "b": 13.251, "c": 8.745, "beta": 106.94}, "sites": [["Cs", "2a", 0, 0, 0], ["Cs", "4g", 0, 0.332, 0], ["Ce", "2d", 0, 0.5, 0.5], ["Bi", "4h", 0, 0.1665, 0.5], ["Se", "4i", 0.2298, 0, 0.6911], ["Se", "8j", 0.2305, 0.3331, 0.6907]]}}, "notes_on_the_results": {"notes": ["Through its 6 Se, Ce shares edges with 6 Bi. Through its 6 Se, Bi shares edges with 3 Ce and 3 Bi. That count leaves out Cs.", "The magnetic order is undecided, since the lowest states are too close to rank with confidence.", "The magnetic order is in doubt, since the runs that ranked the orders may have filled the orbitals differently.", "The band gap is direct, at the zone-boundary point k = (0, 0, 0.5). Both edges of the gap belong to the majority spin. The valence bands are as high at the zone-boundary point k = (0, 1, 0), to within 0.01 eV. Here k is in the reciprocal axes of the conventional cell.", "Beside the open 4f shell of trivalent Ce, the gap in r²SCAN+rVV10 usually opens at the 4f levels, and one of this size was typically a third of HSE06's in our tests."]}, "run_times": {"relaxation_and_ground_state": ["The learned potential PET-MAD, first guess at the structure, which DFT may not use (12 atoms): 11 s on 4 vCPUs (AMD EPYC).", "r²SCAN+rVV10 single point, 2 runs (12 atoms): 1.9 min (48 k-points, light settings) and 2.9 min (3×3×3 k-mesh, spin-polarised) on 4 vCPUs (Intel Xeon).", "r²SCAN+rVV10 single point, 8 runs (spin-polarised): from 31 s (12 atoms, 48 k-points, light settings) to 4.2 min (24 atoms, 32 k-points, light settings) on 16 vCPUs, summing to 17 min.", "r²SCAN+rVV10 single point (24 atoms, 60 k-points, spin-polarised): 8.8 min on 32 vCPUs (Intel Xeon).", "r²SCAN+rVV10 relaxation (12 atoms, 48 k-points, spin-polarised, 5 steps): 4.0 min on 16 vCPUs (Intel Xeon).", "r²SCAN+rVV10 single point, 3 runs (24 atoms, spin-polarised): from 34 s (24 k-points, light settings) to 91 s (60 k-points) on 16 vCPUs (Intel Xeon), summing to 3.1 min.", "r²SCAN+rVV10 single point with band energies, 3 runs (12 atoms, spin-polarised): from 79 s (100 k-points, bands at 45 k-points) to 1.9 min (100 k-points, bands at 119 k-points) on 16 vCPUs, summing to 4.6 min.", "r²SCAN+rVV10+SOC single point with band energies, 2 runs (12 atoms, 30 k-points): 6.3 min (bands at 12 k-points) and 23 min (with a search for the band edges over many further k-points) on 16 vCPUs (Intel Xeon).", "Together these used 21 vCPU-hours."]}}